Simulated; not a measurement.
{"fragment": "AlF3", "formula": "AlF3", "face": "RhAl(110)", "about": "Part of a network of reactions for the thermal atomic layer deposition of RhAl on itself. The slab was cut from the crystal at rev-vdW-DF2's lattice (a = 2.990 Å), and is 6.4 Å thick, with its lowest 50% of atoms held and Al and Rh outermost. In rev-vdW-DF2 it had the lowest surface energy of 8 endings of 5 low-index faces that aren't polar, each in its smallest cell, at chemical potentials midway between those of the film's equilibria with its two neighbouring solids. In rev-vdW-DF2's tests of this slab with Cl, CO and an adatom, a finer k-mesh than the energies' moved an energy of adsorption by up to 0.04 eV (2.3%), a wider cell (where the site was the same) by 0.009 eV (0.5%), and more held layers by 0.06 eV (3.7%), where the percentages are of those energies' mean size.", "method": "Plane-wave PAW DFT. rev-vdW-DF2 made the structures and vibrations, from starts that learned potentials proposed, and r²SCAN+rVV10, optB88-vdW and RPBE are single points on those structures. optB88-vdW is close kin to rev-vdW-DF2, so their agreement shows little, and RPBE has no dispersion, so it binds large fragments too weakly. A star marks what is adsorbed. Each fragment is alone in its cell on a clean face, where a film that grows is crowded and rough. Energies are electronic, with no zero-point energy unless they say so. The slab is Al32Rh32, with its lowest 32 atoms held, in a cell of 1.01 nm² by 22.5 Å, with a dipole correction. Its k-mesh is 2×2 shifted for structures and 3×3 for energies, which are extrapolated from a Gaussian smearing of 0.2 eV. Each energy had a search for lower electronic states. rev-vdW-DF2's also tested for a magnet, and the other methods have spin only where it found one. Free molecules and solids were relaxed in rev-vdW-DF2 too, in cells and meshes of their own, and each method has one cutoff for them and the slab. Atoms count as bonded within 1.22 times the sum of their covalent radii plus 0.1 Å, and hollows of different stacking aren't told apart. Wavenumbers are with the slab held still, so by the reduced mass the stretch of a bond to one of its atoms is too low, by up to about half where that atom is much the lighter.", "search": "The learned potential PET-MAD relaxed 112 starts, which were made by docking it at random sites. It then tried 64 changes to the lowest. Another learned potential relaxed 144 more starts. DFT relaxed 5 of the proposed structures.", "known_errors": ["Against 9 binding energies of H, O and small molecules on Ru, Rh and Ir, derived from measurements, the mean absolute error was 0.33 eV (29% of the mean size) in rev-vdW-DF2, 0.49 (43%) in r²SCAN+rVV10, 0.33 (29%) in optB88-vdW and 0.29 (25%) in RPBE. In rev-vdW-DF2, all of them were too strong. RPBE's error is mostly that of NH₃ and two alkanes, which it binds too weakly or not at all. In rev-vdW-DF2, 7 differences between them of over 0.2 eV (0.61 on average) were 25% off, and 100% had the right sign. So rev-vdW-DF2 missed our pass mark (0.2 eV and 25%, with differences under 50% off and 85% right in sign). Trends between faces are barely tested. No measured case had a halogen, a precursor or a large ligand, or was on Mo or a compound.", "In all 26 whole reactions that were checked against tabulated enthalpies (of metal halides, carbonyls and RuO₄), all four methods put the way from the gaseous precursor to the film too far uphill, by a mean 1.6 to 1.9 eV a molecule (47% to 57% of the mean size). Their spread doesn't show this error, and how it's shared among the steps is unknown.", "A random 75 early fragments were searched again, about three times as hard and from another seed. In rev-vdW-DF2 that found a state over 0.1 eV lower (3% of a mean formation energy) in 6 of them, by at most 0.8 eV. The larger ones among them had had about 50 to 65 starts on PET-MAD, where later ones have 112."], "adsorption_energy_eV": {"reaction": "AlF3(g) → AlF3*", "rev-vdW-DF2": -2.02, "r²SCAN+rVV10": -2.29, "optB88-vdW": -2.1, "RPBE": -1.35, "range": "0.94 eV, 48% of their mean size (0.27 eV without RPBE)", "signs": "agree"}, "formation_energy_eV": {"reaction": "Al(solid) + 3 HF(g) → AlF3* + 1.5 H2(g)", "rev-vdW-DF2": -5.74, "r²SCAN+rVV10": -6.08, "optB88-vdW": -6.17, "RPBE": -4.86, "range": "1.31 eV, 23% of their mean size (0.43 eV without RPBE)", "signs": "agree"}, "desorption": {"about": "Whole, by detailed balance with an ideal gas, assuming that every collision sticks with no barrier, on 15 sites a nm². It may react sooner. The adsorbate's atoms vibrate harmonically on a rigid slab, with imaginary modes and those under 50 cm⁻¹ raised to that, which understates the entropy of what is loosely bound.", "°C": [200, 300, 400], "rev-vdW-DF2_zero_point_change_on_adsorbing_eV": 0.02, "free_energy_of_adsorption_at_10_Pa_eV": {"rev-vdW-DF2": [-0.74, -0.49, -0.23], "r²SCAN+rVV10": [-1.01, -0.76, -0.51], "optB88-vdW": [-0.82, -0.56, -0.31], "RPBE": [-0.07, 0.18, 0.44]}, "log10_rate_constant_per_s": {"rev-vdW-DF2": [-3.9, -0.4, 2.1], "r²SCAN+rVV10": [-6.8, -2.8, 0.1], "optB88-vdW": [-4.8, -1.1, 1.5], "RPBE": [3.2, 5.5, 7.1], "range": [10.0, 8.3, 7.0], "range_without_RPBE": [2.9, 2.4, 2.0]}}, "in_rev-vdW-DF2": {"bonded": "Al to 2 Al and 1 Rh; F to 1 Al (×2)", "bonds_to_the_slab_Å": {"Al1–Rh(s)": [2.44], "Al1–Al(s)": [2.85, 2.86], "F2–Al(s)": [1.92], "F3–Al(s)": [1.91]}, "own_bonds_Å": {"Al1–F2": 1.82, "Al1–F3": 1.82, "Al1–F4": 1.66}, "bader_charge_e": -0.39, "bader_charges_e": {"Al1": 2.37, "F2": -0.94, "F3": -0.94, "F4": -0.87}, "work_function_eV": {"clean": 5.05, "with_it": 5.73}, "d_band_centre_of_the_bonded_atoms_when_clean_eV": -1.61, "largest_move_of_a_slab_atom_Å": 0.2, "wavenumbers_cm-1": "78 90 116 144 193 229 234 299 378 486 505 833", "poses_and_their_eV_above_it_on_the_structures_mesh": [["Al to 2 Al and 1 Rh; F to 1 Al (×2)", 0.0], ["Al to 2 Al and 1 Rh; F to 1 Al (×2)", 0.12]], "structure_Å": "Al1 0.00 0.00 2.15; F2 1.78 0.38 2.10; F3 0.24 -1.80 2.10; F4 -0.66 0.47 3.59; Al(s) 0.30 -2.07 0.20; Al(s) 2.05 0.41 0.20; Rh(s) -0.58 0.41 -0.19"}, "run_times": ["a search for a fragment's poses with the learned potential PET-MAD (68 atoms): 471 s on 16 vCPUs (Intel Xeon).", "relaxations with a learned potential, and not DFT (68 atoms): 15 s on one shared H100.", "rev-vdW-DF2 relaxation of a slab, 6 runs (64 to 68 atoms): 21 to 85 s each on 16 vCPUs (AMD EPYC, Intel Xeon).", "rev-vdW-DF2 single point on a slab, with a search for lower electronic states, 3 runs (64 to 68 atoms): 12 to 139 s each on 16 vCPUs (AMD EPYC).", "r²SCAN+rVV10 single point on a slab, with a search for lower electronic states, 2 runs (64 to 68 atoms): 55 to 84 s each on 16 vCPUs (AMD EPYC).", "optB88-vdW single point on a slab, with a search for lower electronic states, 2 runs (64 to 68 atoms): 19 to 96 s each on 16 vCPUs (AMD EPYC, Intel Xeon).", "RPBE single point on a slab, with a search for lower electronic states, 2 runs (64 to 68 atoms): 16 to 44 s each on 16 vCPUs (AMD EPYC, Intel Xeon).", "rev-vdW-DF2 force constants of an adsorbate by finite differences in the DFT code (68 atoms): 461 s on 16 vCPUs (Intel Xeon)."]}